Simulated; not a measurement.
{"series": "AlHBr2* → AlHBr* + Br*, on the clean faces of conductors", "what_changes": "the face", "about": "These values are gathered from the members' own records, and the series may have further members that aren't given here. A pair of members is compared in the methods that have both. The methods disagree on it if two put it in opposite orders, each by more than any stated margin, and it's otherwise too close to tell if one is within that margin. Signs are counted likewise. A percentage is null where the mean size is within the margin. Agreement between methods doesn't show that they're right.", "quantities": [{"quantity": "the reaction's energy, in eV", "methods_and_checks": ["Plane-wave PAW DFT. rev-vdW-DF2 made the structures and vibrations, from starts that learned potentials proposed, and r²SCAN+rVV10, optB88-vdW and RPBE are single points on those structures. optB88-vdW is close kin to rev-vdW-DF2, so their agreement shows little, and RPBE has no dispersion, so it binds large fragments too weakly. A star marks what is adsorbed. Each fragment is alone in its cell on a clean face, where a film that grows is crowded and rough. Energies are electronic, with no zero-point energy unless they say so. Against 9 binding energies of H, O and small molecules on Ru, Rh and Ir, derived from measurements, the mean absolute error was 0.33 eV (29% of the mean size) in rev-vdW-DF2, 0.49 (43%) in r²SCAN+rVV10, 0.33 (29%) in optB88-vdW and 0.29 (25%) in RPBE. In rev-vdW-DF2, all of them were too strong. RPBE's error is mostly that of NH₃ and two alkanes, which it binds too weakly or not at all. In rev-vdW-DF2, 7 differences between them of over 0.2 eV (0.61 on average) were 25% off, and 100% had the right sign. So rev-vdW-DF2 missed our pass mark (0.2 eV and 25%, with differences under 50% off and 85% right in sign). Trends between faces are barely tested. No measured case had a halogen, a precursor or a large ligand, or was on Mo or a compound. In all 26 whole reactions that were checked against tabulated enthalpies (of metal halides, carbonyls and RuO₄), all four methods put the way from the gaseous precursor to the film too far uphill, by a mean 1.6 to 1.9 eV a molecule (47% to 57% of the mean size). Their spread doesn't show this error, and how it's shared among the steps is unknown."], "members": [{"member": "Al₃Sc(111)", "rev-vdW-DF2": -0.27, "r²SCAN+rVV10": -0.31, "optB88-vdW": -0.25, "RPBE": -0.36}, {"member": "Al₃Ta(110)", "rev-vdW-DF2": 0.55, "r²SCAN+rVV10": 0.62, "optB88-vdW": 0.54, "RPBE": 0.44}, {"member": "Al₃Ti(110)", "rev-vdW-DF2": 0.29, "r²SCAN+rVV10": 0.31, "optB88-vdW": 0.28, "RPBE": 0.19}, {"member": "D0₂₃-ZrAl₃(110)", "rev-vdW-DF2": 0.13, "r²SCAN+rVV10": 0.17, "optB88-vdW": 0.13, "RPBE": 0.04}, {"member": "Mo(110)", "note": "AlHBr* is 0.15 eV higher in rev-vdW-DF2 in the lowest pose found with no bond past the usual limit.", "rev-vdW-DF2": -0.65, "r²SCAN+rVV10": -0.66, "optB88-vdW": -0.59, "RPBE": -0.4}, {"member": "W(110)", "rev-vdW-DF2": -0.62, "r²SCAN+rVV10": -0.72, "optB88-vdW": -0.57, "RPBE": -0.73}, {"member": "γ-TiAl(110)", "rev-vdW-DF2": 0.26, "r²SCAN+rVV10": 0.31, "optB88-vdW": 0.26, "RPBE": 0.22}], "agreement": {"margin": 0.05, "all methods but RPBE": {"on_each_member's_sign": {"agree": 7, "disagree": 0}, "on_each_pair's_order": {"agree": 19, "disagree": 0, "too_close_to_tell": 2}}, "all methods": {"on_each_member's_sign": {"agree": 6, "disagree": 0, "too_close_to_tell": 1}, "on_each_pair's_order": {"agree": 18, "disagree": 0, "too_close_to_tell": 3}}, "r²SCAN+rVV10 against rev-vdW-DF2": {"on_each_member's_sign": {"agree": 7, "disagree": 0}, "on_each_pair's_order": {"agree": 19, "disagree": 0, "too_close_to_tell": 2}, "mean_difference": 0.00429, "mean_absolute_difference_as_percent_of_the_mean_size": 11.9, "mean_absolute_difference_in_changes_between_members_as_percent_of_their_mean_size": 12.4}, "optB88-vdW against rev-vdW-DF2": {"on_each_member's_sign": {"agree": 7, "disagree": 0}, "on_each_pair's_order": {"agree": 19, "disagree": 0, "too_close_to_tell": 2}, "mean_difference": 0.0157, "mean_absolute_difference_as_percent_of_the_mean_size": 5.4, "mean_absolute_difference_in_changes_between_members_as_percent_of_their_mean_size": 5.9}, "RPBE against rev-vdW-DF2": {"on_each_member's_sign": {"agree": 6, "disagree": 0, "too_close_to_tell": 1}, "on_each_pair's_order": {"agree": 18, "disagree": 0, "too_close_to_tell": 3}, "mean_difference": -0.0414, "mean_absolute_difference_as_percent_of_the_mean_size": 28.5, "mean_absolute_difference_in_changes_between_members_as_percent_of_their_mean_size": 20.7}}}, {"quantity": "the barrier, as the rise from the reactants to the highest of them, the top and the products, in eV", "methods_and_checks": ["Plane-wave PAW DFT. rev-vdW-DF2 made the structures and vibrations, from starts that learned potentials proposed, and r²SCAN+rVV10, optB88-vdW and RPBE are single points on those structures. optB88-vdW is close kin to rev-vdW-DF2, so their agreement shows little, and RPBE has no dispersion, so it binds large fragments too weakly. A star marks what is adsorbed. Each fragment is alone in its cell on a clean face, where a film that grows is crowded and rough. Energies are electronic, with no zero-point energy unless they say so. Against 15 barriers of small molecules on Ru, Rh, Ir and NiAl, derived from measurements (three are those of functionals that match molecular beams, one of them RPBE), the mean absolute error was 0.41 eV (46% of the mean size) in rev-vdW-DF2, 0.50 (55%) in r²SCAN+rVV10, 0.35 (39%) in optB88-vdW and 0.16 (18%) in RPBE. On average rev-vdW-DF2 put the 7 from the gas 0.56 eV (77%) too low, the 5 splittings on the surface 0.29 eV (31%) too low and the 3 recombinations 0.28 eV (22%) too high. In rev-vdW-DF2, 29 differences between them of over 0.2 eV (0.87 on average) were 58% off, and 86% had the right sign. So rev-vdW-DF2 missed our pass mark (0.2 eV and 25%, with differences under 50% off and 85% right in sign). RPBE met it. Trends between faces are barely tested. No measured case had a halogen, a precursor or a large ligand, or was on Mo or a silicide. In all 26 whole reactions that were checked against tabulated enthalpies (of metal halides, carbonyls and RuO₄), all four methods put the way from the gaseous precursor to the film too far uphill, by a mean 1.6 to 1.9 eV a molecule (47% to 57% of the mean size). Their spread doesn't show this error, and how it's shared among the steps is unknown."], "members": [{"member": "Al₃Sc(111)", "note": "The saddle's mode hardly changes the reacting Al–Br distance, so it's mainly another motion, such as a turn, a slide or an approach to the slab. On a rigid slab the saddle has no imaginary mode, so its lowest one is left out of the rates.", "rev-vdW-DF2": 0.08, "r²SCAN+rVV10": 0.06, "optB88-vdW": 0.08, "RPBE": 0.0}, {"member": "Al₃Ta(110)", "rev-vdW-DF2": 0.66, "r²SCAN+rVV10": 0.74, "optB88-vdW": 0.62, "RPBE": 0.54}, {"member": "Al₃Ti(110)", "rev-vdW-DF2": 0.29, "r²SCAN+rVV10": 0.31, "optB88-vdW": 0.28, "RPBE": 0.25}, {"member": "D0₂₃-ZrAl₃(110)", "rev-vdW-DF2": 0.24, "r²SCAN+rVV10": 0.28, "optB88-vdW": 0.23, "RPBE": 0.22}, {"member": "Mo(110)", "note": "The saddle's mode hardly changes the reacting Al–Br distance, so it's mainly another motion, such as a turn, a slide or an approach to the slab. AlHBr* is 0.15 eV higher in rev-vdW-DF2 in the lowest pose found with no bond past the usual limit.", "rev-vdW-DF2": 0.03, "r²SCAN+rVV10": 0.0, "optB88-vdW": 0.04, "RPBE": 0.08}, {"member": "W(110)", "note": "The saddle's mode hardly changes the reacting Al–Br distance, so it's mainly another motion, such as a turn, a slide or an approach to the slab.", "rev-vdW-DF2": 0.06, "r²SCAN+rVV10": 0.08, "optB88-vdW": 0.02, "RPBE": 0.0}, {"member": "γ-TiAl(110)", "rev-vdW-DF2": 0.32, "r²SCAN+rVV10": 0.38, "optB88-vdW": 0.32, "RPBE": 0.32}], "agreement": {"margin": 0.05, "all methods but RPBE": {"on_each_member's_sign": {"agree": 5, "disagree": 0, "too_close_to_tell": 2}, "on_each_pair's_order": {"agree": 16, "disagree": 0, "too_close_to_tell": 5}}, "all methods": {"on_each_member's_sign": {"agree": 4, "disagree": 0, "too_close_to_tell": 3}, "on_each_pair's_order": {"agree": 16, "disagree": 2, "too_close_to_tell": 3}}, "r²SCAN+rVV10 against rev-vdW-DF2": {"on_each_member's_sign": {"agree": 6, "disagree": 0, "too_close_to_tell": 1}, "on_each_pair's_order": {"agree": 16, "disagree": 0, "too_close_to_tell": 5}, "mean_difference": 0.0243, "mean_absolute_difference_as_percent_of_the_mean_size": 16.1, "mean_absolute_difference_in_changes_between_members_as_percent_of_their_mean_size": 19.5}, "optB88-vdW against rev-vdW-DF2": {"on_each_member's_sign": {"agree": 5, "disagree": 0, "too_close_to_tell": 2}, "on_each_pair's_order": {"agree": 16, "disagree": 0, "too_close_to_tell": 5}, "mean_difference": -0.0129, "mean_absolute_difference_as_percent_of_the_mean_size": 6.5, "mean_absolute_difference_in_changes_between_members_as_percent_of_their_mean_size": 9.2}, "RPBE against rev-vdW-DF2": {"on_each_member's_sign": {"agree": 4, "disagree": 0, "too_close_to_tell": 3}, "on_each_pair's_order": {"agree": 16, "disagree": 0, "too_close_to_tell": 5}, "mean_difference": -0.0386, "mean_absolute_difference_as_percent_of_the_mean_size": 22.0, "mean_absolute_difference_in_changes_between_members_as_percent_of_their_mean_size": 27.1}}}]}